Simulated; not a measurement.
{"formula": "Na3Ca2PaTe6", "space_group": "C2/m", "property": "relaxed structure and formation energy", "method": {"name": "r²SCAN+rVV10", "program": "dft", "known_error": "On compounds of Pa to Cm in our tests, with or without rVV10, it missed over 50 measured formation enthalpies by 0.07 to 0.08 eV per atom and 147 volumes by 2.2% on average. Its competing phases and elements may have used any of our builds. Put on one zero, their energies agreed within 0.13 meV per atom in nine of ten, but about one magnetic run in fifty ended in another state."}, "notes": ["A learned potential took the relaxation's first steps, and DFT finished it. No distortion of lower symmetry was looked for, except any that an order of spins or orbitals brings, so the crystal may be unstable against one.", "The values with spin–orbit coupling rest on a further run, with no atom moved. All the others leave it out. With Pa to Cm we haven't tested the coupling's effect on the formation energy against measurement, and it can differ much between functionals and between programs.", "The hull is built from a list of measured and predicted phases of these elements, in the same method. Most of those were relaxed by a learned potential and then loosely by DFT, which in a few left the potential's cell as it was.", "In our tests the cohesive energies of Th to Cm missed by up to 1 eV per atom.", "A label such as Na1 counts that element's sites, in the structure's order.", "The formation energy is relative to bcc Na, fcc Ca, tetragonal Pa and trigonal Te.", "Our list of phases has no other structure of this formula, so none was compared.", "Few compounds of Pa have been made, so a missing competing phase is likelier than usual.", "Protactinium has no stable isotope, so this crystal is radioactive.", "The gap in r²SCAN+rVV10 is typically 20 to 30% too narrow, by our tests.", "With spin–orbit coupling a gap in r²SCAN+rVV10 is usually too narrow, so it needn't be nearer the real one than the gap without."], "values": {"formation_energy_eV_per_atom": -1.402, "energy_above_hull_meV_per_atom": 0, "cohesive_energy_eV_per_atom": 3.88, "band_gap_eV": 1.41, "gap_is_direct": false, "least_direct_gap_eV": 1.43, "density_g_per_cm3": 4.99, "volume_Å3_per_atom": 31.75, "magnetic_order": "none", "formation_energy_with_spin_orbit_eV_per_atom": -1.407, "band_gap_with_spin_orbit_eV": 1.19, "least_direct_gap_with_spin_orbit_eV": 1.19, "dimensions_of_bonding": 3, "is_polar": false, "nearest_neighbours_Å": {"Pa–Te": 3.01, "Ca–Te": 3.16, "Na–Te": 3.18}, "neighbours": {"Na1": "6 Te (4 at 3.18 and 2 at 3.32 Å) [NaTe₆ octahedron, angles 84 to 96°]", "Na2": "6 Te (2 at 3.18, 2 at 3.22 and 2 at 3.28 Å) [NaTe₆ octahedron, angles 84 to 94°]", "Ca": "6 Te at 3.16 Å [CaTe₆ octahedron, angles 85 to 93°]", "Pa": "6 Te (2 at 3.01 and 4 at 3.02 Å) [PaTe₆ octahedron]", "Te1": "1 Pa at 3.01 Å, 2 Ca at 3.16 Å and 3 Na (2 at 3.22 and 1 at 3.32 Å)", "Te2": "1 Pa at 3.02 Å, 2 Ca at 3.16 Å and 3 Na (2 at 3.18 and 1 at 3.28 Å)"}, "lowest_mixture_of_other_formulas": [{"formula": "Na3PaTe4", "space_group": "P2/c", "share_of_atoms": 0.667, "formation_energy_eV_per_atom": -1.119, "structure_is_from": "Alexandria"}, {"formula": "CaTe", "space_group": "Fm-3m", "share_of_atoms": 0.333, "formation_energy_eV_per_atom": -1.927, "structure_is_from": "the Materials Project"}], "energy_above_that_mixture_meV_per_atom": -14}, "structure": {"cell": {"a": 7.726, "b": 13.381, "c": 7.81, "beta": 109.28}, "sites": [["Na", "2a", 0, 0, 0], ["Na", "4g", 0, 0.3297, 0], ["Ca", "4h", 0, 0.1664, 0.5], ["Pa", "2d", 0, 0.5, 0.5], ["Te", "4i", 0.2608, 0, 0.7361], ["Te", "8j", 0.2385, 0.3404, 0.7375]], "relaxed_in": "r²SCAN+rVV10", "before_relaxation": {"source": "a calculated one from the Alexandria database", "space_group": "C2/m", "cell": {"a": 7.8, "b": 13.515, "c": 7.92, "beta": 109.25}, "sites": [["Na", "2a", 0, 0, 0], ["Na", "4g", 0, 0.3297, 0], ["Ca", "4h", 0, 0.1664, 0.5], ["Pa", "2d", 0, 0.5, 0.5], ["Te", "4i", 0.2607, 0, 0.7327], ["Te", "8j", 0.237, 0.3409, 0.7343]]}}, "notes_on_the_results": {"notes": ["Through its 6 Te, each Na shares edges with 6 Na, 4 Ca and 2 Pa, and corners with 4 Ca and 2 Pa. Through its 6 Te, Ca shares edges with 6 Na, 3 Ca and 3 Pa, and corners with 6 Na. Through its 6 Te, Pa shares edges with 6 Na and 6 Ca, and corners with 6 Na.", "No moments survive from a start with parallel spins.", "The band gap is indirect, from a point near k = (0.23, 0.23, −0.09) to the zone-boundary point k = (0, 1, 0.5). The least direct gap lies at a point near k = (0.23, 0.23, −0.09). Here k is in the reciprocal axes of the conventional cell."]}, "run_times": {"relaxation_and_ground_state": ["The learned potential PET-MAD, first guess at the structure, which DFT may not use (12 atoms): 15 s on 4 vCPUs (AMD EPYC).", "r²SCAN+rVV10 single point, 2 runs (12 atoms, 3×3×3 k-mesh): 22 s and 38 s (spin-polarised) on 4 vCPUs (Intel Xeon).", "r²SCAN+rVV10 single point (12 atoms, 96 k-points): 9 s on 16 vCPUs (Intel Xeon).", "r²SCAN+rVV10 relaxation (12 atoms, 3×3×3 k-mesh, 5 steps): 9 s on 16 vCPUs (AMD EPYC).", "r²SCAN+rVV10 single point with band energies, 3 runs (12 atoms, 3×3×3 k-mesh): from 7 s (bands at 30 k-points) to 21 s (bands at 82 k-points) on 16 vCPUs, summing to 37 s.", "r²SCAN+rVV10+SOC single point with band energies, 2 runs (12 atoms, 3×3×3 k-mesh): 11 s (bands at 11 k-points) and 11 s (with a search for the band edges over many further k-points) on 16 vCPUs.", "Together these used 26 vCPU-minutes."]}}